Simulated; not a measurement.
{"formula": "MgNi4P3", "space_group": "P4/mmm", "property": "Bader charges", "method": {"name": "r²SCAN, with Bader's analysis of the density", "program": "our DFT code", "known_error": "In our tests on over 100 crystals, our DFT code's and VASP's mean charges of an element differed by 0.01 e in the median, and by about 0.3 e at most, in perchlorates, where our DFT code's match a calculation with all the electrons."}, "notes": ["Sites are numbered by element in the order of the structure's list, and are given only where an element's atoms differ by 0.05 e or more.", "A Bader charge is not an oxidation state: in a salt it's usually smaller, and in an alloy it also counts how the atoms share the space.", "Our own script averages the atoms' charges, and gives any maximum of the density on a bond between two like atoms of a non-metal or metalloid to those atoms.", "Electrons between the atoms, as in an electride, count as an atom's unless the density has a maximum there."], "structure": {"cell": {"a": 3.791, "c": 6.99}, "sites": [["Mg", "1a", 0, 0, 0], ["Ni", "4i", 0, 0.5, 0.3155], ["P", "1b", 0, 0, 0.5], ["P", "2h", 0.5, 0.5, 0.156]], "relaxed_in": "r²SCAN", "starting_structure": "a calculated one from the Alexandria database"}, "values": {"mean_charges_e": {"Mg": 1.68, "Ni": 0.05, "P": -0.63}, "charges_of_unlike_sites_e": {"P1": -0.46, "P2": -0.71}, "mean_basin_volumes_Å3": {"Mg": 5.7, "Ni": 11.7, "P": 16.0}}, "ground_state": {"method": "r²SCAN", "program": "our DFT code", "energy_above_hull_meV_per_atom": 7, "magnetic_order": "none"}, "run_times": {"this_property": ["Our DFT code, r²SCAN single point with Bader charges (8 atoms, 810 k-points): 21 s on 4 vCPUs (AMD EPYC)."]}}